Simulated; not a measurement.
{"formula": "MgCdTe2", "space_group": "I-42d", "property": "core-level shift in X-ray photoemission", "of": {"line": "Te 3d", "reference": "NiTe₂, in space group 164"}, "method": {"name": "r²SCAN without spin–orbit coupling, with a core electron taken out of one atom in a supercell of 64 atoms, and the valence electrons relaxed (ΔSCF). Our own script subtracts the reference crystal's result", "program": "VASP 6.6.1, with our DFT code and pydefect 0.10.1 for a charged supercell's images", "known_error": "In our tests on 31 lines of mostly covalent crystals with a gap and no oxygen or halogen, it missed the measured shifts by 0.3 eV on average, usually too high, and by about 0.9 in diamond, AlN and ZnS, while in ionic oxides most shifts were about 1 eV too high."}, "notes": ["The hole leaves the supercell charged. The screening part includes a correction of +0.26 eV for its periodic images, with the electrons' permittivity of 6.0 that our DFT code gives in r²SCAN.", "Counted from the valence band's top, as the known error's measurements of such crystals are too, a shift tells as much of that top as of the atom's charge. Counted from the Fermi level, as most spectra are, the line would lie higher by up to that top's real distance from the conduction band. The top is r²SCAN's, whose error differs between kinds of state, so a small shift between two crystals with unlike tops may be the functional's.", "If the valence band's top is mainly of the p states of Te, spin–orbit coupling would raise it, and the shift with it, by tenths of an eV.", "A positive shift is a higher binding energy than the reference's. The initial-state part is from the level's depth in the ground state, and the screening part is positive where the hole is screened less well than in the reference. Satellites, vibrations and surfaces are left out.", "The level's depth is from the crystal's own cell, and the screening part from two runs of the supercell with the same settings, with the hole and without. There the hole's atom is a species of its own, and the others may have softer PAW files.", "The reference was calculated at its measured structure.", "The remaining notes are on the crystal's structure and ground state.", "The gap in r²SCAN+rVV10 is typically 20 to 30% too narrow, by our tests.", "With spin–orbit coupling a gap in r²SCAN+rVV10 is usually too narrow, so it needn't be nearer the real one than the gap without."], "structure": {"cell": {"a": 6.471, "c": 12.977}, "sites": [["Mg", "4a", 0, 0, 0], ["Cd", "4b", 0, 0, 0.5], ["Te", "8d", 0.2441, 0.25, 0.125]], "relaxed_in": "r²SCAN+rVV10", "starting_structure": "a calculated one from the Materials Project"}, "values": {"binding_energy_from_the_valence_band_top_eV": 571.73, "binding_energy_shift_eV": -0.89, "initial_state_part_eV": -2.06, "screening_part_eV": 1.17, "counted_from": "the valence band's top", "reference_counted_from": "the Fermi level"}, "ground_state": {"method": "r²SCAN+rVV10", "program": "our DFT code", "energy_above_hull_meV_per_atom": 3, "magnetic_order": "none"}, "run_times": {"this_property": ["Our DFT code, r²SCAN DFPT permittivity and Born charges with their ground state (8 atoms, 75 k-points, further k-points of its own for the field's response): 35 s on 16 vCPUs (AMD EPYC).", "pydefect, image-charge correction: 2 s on 4 vCPUs (AMD EPYC).", "Its runs, timed or not, include those on its reference."]}}